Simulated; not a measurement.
{"formula": "YSc5In4", "space_group": "P4/mmm", "property": "altermagnetism and spin splitting", "method": {"name": "r²SCAN", "program": "dft", "known_error": "Its classing of a given order agreed with a second analysis for all 137 antiferromagnets in our tests, so it is as sure as the calculated order and structure."}, "notes": ["The remaining notes are on the crystal's structure and ground state.", "r²SCAN can give a metal moments that are too large, or that the real one lacks, and can choose the wrong order."], "caution": "The crystal's structure or ground state is in some doubt; see the notes after the results.", "values": {"is_altermagnet": false, "largest_spin_moment_within_a_sphere_μB": 0.44}, "structure": {"cell": {"a": 3.314, "c": 21.537}, "sites": [["Y", "1a", 0, 0, 0], ["Sc", "1d", 0.5, 0.5, 0.5], ["Sc", "2h", 0.5, 0.5, 0.1166], ["Sc", "2h", 0.5, 0.5, 0.3076], ["In", "2g", 0, 0, 0.2119], ["In", "2g", 0, 0, 0.4037]], "relaxed_in": "r²SCAN", "starting_structure": "a calculated one from the Alexandria database"}, "ground_state": {"method": "r²SCAN", "program": "dft", "energy_above_hull_meV_per_atom": 107, "magnetic_order": "antiferromagnetic", "kind_of_order_is_decided_in_this_method": false}, "notes_on_the_results": {"notes": ["In the calculated order, spins are parallel out to 3.31 Å, and opposed in all of the Sc2–Sc3 pairs at 4.11 Å and in all of the Sc1–Sc3 pairs at 4.14 Å. An element's sites are numbered as they come in the structure. The real crystal's pattern can be another.", "It isn't an altermagnet, since a translation takes one spin's atoms to the other's, which makes the two spins' bands the same at every k-point. None of the orders that were searched is one.", "The remaining notes are on the crystal's structure and ground state.", "The magnetic order is undecided, since the lowest states are too close to rank with confidence."]}}